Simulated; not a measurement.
{"formula": "Ba(SCN)Cl·H2O", "space_group": "Pnma", "property": "electric field gradients and quadrupole couplings", "method": {"name": "r²SCAN+rVV10", "program": "dft", "known_error": "In our tests on 74 crystals, 83 quadrupole couplings of various elements lay typically 10% from the measured ones, and within 25% four times in five, though small ones can be far off."}, "notes": ["The gradients are for atoms at rest. Vzz is the tensor's principal value of largest size. A coupling is the size of eQVzz/h, for the isotope's tabulated quadrupole moment Q (Stone, IAEA, INDC(NDS)-0833, 2021).", "Our tests had no ²H, and no ¹⁴N in a molecule. Where water or a CH₃, NH₃ or NH₄ group turns, a measured coupling is an average, and can be far smaller.", "The remaining notes are on the crystal's structure and ground state.", "The gap in r²SCAN+rVV10 is typically 20 to 30% too narrow, by our tests."], "caution": "Some of these results are doubtful; see the notes after them.", "structure": {"cell": {"a": 5.849, "b": 4.732, "c": 19.899}, "sites": [["Ba", "4c", 0.2392, 0.25, 0.0834], ["C", "4c", 0.1847, 0.25, 0.8528], ["O", "4c", 0.1654, 0.25, 0.2174], ["N", "4c", -0.0083, 0.25, 0.869], ["H", "8d", 0.1122, 0.0882, 0.2431], ["S", "4c", 0.4529, 0.25, 0.8298], ["Cl", "4c", 0.2389, 0.25, 0.4774]], "relaxed_in": "r²SCAN+rVV10", "starting_structure": "a calculated one from the Materials Project"}, "values": {"sites": {"Ba": {"Vzz_1e21_V_per_m2": 5.76, "asymmetry": 0.81, "isotope": "137Ba", "quadrupole_coupling_size_MHz": 32.9, "highest_NQR_line_MHz": 18.1}, "C": {"Vzz_1e21_V_per_m2": -3.48, "asymmetry": 0.15}, "O": {"Vzz_1e21_V_per_m2": -15.1, "asymmetry": 0.74, "isotope": "17O", "quadrupole_coupling_size_MHz": 9.38, "highest_NQR_line_MHz": 2.59}, "N": {"Vzz_1e21_V_per_m2": -4.43, "asymmetry": 0.06, "isotope": "14N", "quadrupole_coupling_size_MHz": 2.19, "highest_NQR_line_MHz": 1.67}, "H": {"Vzz_1e21_V_per_m2": 3.96, "asymmetry": 0.12, "isotope": "2H", "quadrupole_coupling_size_MHz": 0.274, "highest_NQR_line_MHz": 0.214}, "S": {"Vzz_1e21_V_per_m2": 21.4, "asymmetry": 0.0, "isotope": "33S", "quadrupole_coupling_size_MHz": 35.9, "highest_NQR_line_MHz": 17.9}, "Cl": {"Vzz_1e21_V_per_m2": 1.0, "asymmetry": 0.14, "Vzz_axis": "along a", "isotope": "35Cl", "quadrupole_coupling_size_MHz": 1.99, "highest_NQR_line_MHz": 0.996}}}, "ground_state": {"method": "r²SCAN+rVV10", "program": "dft", "energy_above_hull_meV_per_atom": 105, "magnetic_order": "none"}, "notes_on_the_results": {"notes": ["Among the atoms of Cl, Vzz lies along 2 different directions.", "By Löwdin's projections, Cl's p orbital along the axis of Vzz holds 1.82 electrons, and the two across it 1.84 each on average. These counts move charge from anions to cations, so they compare only between sites with like neighbours, and to about 0.03 electron. In our tests an imbalance of under 0.2 electron followed the gradient poorly.", "Where the asymmetry is near 1, Vzz's sign and axis say little."]}, "run_times": {"this_property": ["r²SCAN+rVV10 single point with electric field gradients (32 atoms, 64 k-points): 14 s on 16 vCPUs (AMD EPYC).", "r²SCAN+rVV10 single point (32 atoms, 64 k-points): 22 s on 16 vCPUs (AMD EPYC).", "Together these used 9.6 vCPU-minutes."]}}